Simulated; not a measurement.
{"formula": "BaZn3Ga4", "space_group": "P4/mmm", "property": "electric field gradients and quadrupole couplings", "method": {"name": "r²SCAN", "program": "dft", "known_error": "In our tests on 74 crystals, 83 quadrupole couplings of various elements lay typically 10% from the measured ones, and within 25% four times in five, though small ones can be far off."}, "notes": ["The gradients are for atoms at rest. Vzz is the tensor's principal value of largest size. A coupling is the size of eQVzz/h, for the isotope's tabulated quadrupole moment Q (Stone, IAEA, INDC(NDS)-0833, 2021). A site's number counts its element's sites in the structure's order."], "caution": "Some of these results are doubtful; see the notes after them.", "structure": {"cell": {"a": 4.445, "c": 8.171}, "sites": [["Ba", "1a", 0, 0, 0], ["Zn", "1b", 0, 0, 0.5], ["Zn", "2h", 0.5, 0.5, 0.1581], ["Ga", "4i", 0, 0.5, 0.3311]], "relaxed_in": "r²SCAN", "starting_structure": "a calculated one from the Alexandria database"}, "values": {"sites": {"Ba": {"Vzz_1e21_V_per_m2": 3.88, "asymmetry": 0.0, "isotope": "137Ba", "quadrupole_coupling_size_MHz": 22.2, "highest_NQR_line_MHz": 11.1}, "Zn1": {"Vzz_1e21_V_per_m2": 1.42, "asymmetry": 0.0, "isotope": "67Zn", "quadrupole_coupling_size_MHz": 4.18, "highest_NQR_line_MHz": 1.25}, "Zn2": {"Vzz_1e21_V_per_m2": -3.2, "asymmetry": 0.0, "isotope": "67Zn", "quadrupole_coupling_size_MHz": 9.44, "highest_NQR_line_MHz": 2.83}, "Ga": {"Vzz_1e21_V_per_m2": -4.51, "asymmetry": 0.01, "Vzz_axis": "along c (towards a neighbouring Ga)", "isotope": "69Ga", "quadrupole_coupling_size_MHz": 18.6, "highest_NQR_line_MHz": 9.32}}}, "ground_state": {"method": "r²SCAN", "program": "dft", "energy_above_hull_meV_per_atom": 87, "magnetic_order": "none"}, "notes_on_the_results": {"notes": ["By Löwdin's projections, Ga's p orbital along the axis of Vzz holds 0.85 electrons, and the two across it 0.75 each on average. These counts move charge from anions to cations, so they compare only between sites with like neighbours, and to about 0.03 electron. In our tests an imbalance of under 0.2 electron followed the gradient poorly.", "At Ba, Zn1 and Zn2, a coarser mesh of k-points may change the gradient by up to a quarter, or by 0.04 × 10²¹ V/m² where it is small."]}, "run_times": {"this_property": ["r²SCAN single point with electric field gradients (8 atoms, 2,268 k-points): 8 s on 16 vCPUs (AMD EPYC).", "r²SCAN single point with electric field gradients (8 atoms, 1,152 k-points): 44 s on 4 vCPUs (Intel Xeon).", "r²SCAN single point (8 atoms, 512 k-points): 36 s on 4 vCPUs (Intel Xeon).", "Together these used 7.5 vCPU-minutes."]}}